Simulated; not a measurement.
{"formula": "KRu4O8", "space_group": "I4/m", "property": "magnetic moments under pressure", "method": {"name": "r²SCAN, from cells of slightly less and more volume with the shape and atoms relaxed, at 0 K", "program": "dft", "known_error": "In our tests of r²SCAN on three strongly magnetic metals, the net moment's fall with pressure was within 12% of the measured one in two of them, but three times too small in YFe₂, and in 29 crystals whose d ln m/d ln V was 1 or more, another meta-GGA found no magnetic order in half, and typically differed by a factor of two in the rest."}, "notes": ["The remaining notes are on the crystal's structure and ground state.", "Without a U, r²SCAN can turn an insulating oxide or halide with moments into a metal.", "r²SCAN can give a metal moments that are too large, or that the real one lacks, and can choose the wrong order."], "caution": "The crystal's structure or ground state is in some doubt; see the notes after the results.", "structure": {"cell": {"a": 9.868, "c": 3.157}, "sites": [["K", "2a", 0, 0, 0], ["Ru", "8h", 0.1479, 0.331, 0], ["O", "8h", 0.0457, 0.6593, 0], ["O", "8h", 0.3017, 0.6497, 0]], "relaxed_in": "r²SCAN", "starting_structure": "a measured one from the Crystallography Open Database"}, "values": {"log_moment_slope_with_log_volume": 0.63, "hydrostatic_bulk_modulus_GPa": 141}, "ground_state": {"method": "r²SCAN", "program": "dft", "energy_above_hull_meV_per_atom": 0, "magnetic_order": "antiferromagnetic"}, "notes_on_the_results": {"notes": ["With 2% less and more volume (steps of 0.02 in ln V), and the shape and atoms relaxed, in the same magnetic order, the pressure changes by +2.89 and −2.74 GPa, which is a bulk modulus of 141 GPa. Each 1% of volume changes a by 0.43% and c by 0.14%.", "The integral of the spin density's size, which is 0.40 μB per atom, changes by −1.34% when squeezed and by +1.17% when stretched, so d ln m/d ln V is 0.63.", "The remaining notes are on the crystal's structure and ground state.", "A non-collinear magnetic order, of which none was calculated, is likely to be lower.", "The ground state leaves out spin–orbit coupling, which is strong on Ru, and can change or remove the moments, and with them the order and any gap."]}, "run_times": {"this_property": ["r²SCAN relaxation in a fixed cell, 5 runs (13 atoms, 625 k-points, spin-polarised): from 29 s (1 step) to 77 s (6 steps) on 16 vCPUs (AMD EPYC), summing to 4.2 min."]}}